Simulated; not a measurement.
{"property": "how strain changes a hop's barrier", "host": "3C-SiC", "formula": "SiC", "defect": "an interstitial Mo", "symbol": "Mo_i", "method": "Plane-wave PAW DFT, in a supercell of 256 sites with one k-point away from Γ, Gaussian smearing of 0.01 eV and no symmetry, at 0 K and without vibrations, dispersion or spin–orbit coupling. The starts are the lowest form and the highest saddle of the lowest path for long-range travel that a search with elastic bands had found in r²SCAN, without strain and with an older build. r²SCAN relaxed the atoms to 0.005 eV/Å without strain, and to 0.01 at each strain of the series. The saddle, to twice those forces, came from a minimum-mode search that tested its curvature and order once but not its ends, and was mostly followed by relaxations across that mode and our own Newton steps along it. HSE06 and PBEsol each moved the atoms again, without strain. Each method has its own lattice and elastic constants, and its cutoff's middle is 450 eV in r²SCAN, 390 eV in HSE06 and 390 eV in PBEsol. Each relaxed cell was searched for lower electronic states, with an open shell's net spin held. A strained one starts from the unstrained structure and magnetic order, so another form may come lower under strain. Dipoles come from the stress less the perfect supercell's, averaged over the defect's own symmetry. Charged formation energies have Kumagai and Oba's correction, with r²SCAN's static permittivity and its slope in the strain. Their dipoles take the band edge's own slope, in place of the program's estimated offset. A barrier is a plain difference of energies.", "known_error": "This kind missed its check against measurements. The main methods missed five measured migration volumes, all small, by 93% of their mean size on average. Only one was in a host with a gap, germanium, where r²SCAN has the right sign but over twice the size. No saddle's anisotropy was checked. A migration volume can depend on the supercell's size, mostly in oxides and Ge. In r²SCAN a larger supercell changed 13 of 77 migration volumes by over 10% and 0.5 Å³, with a median of 19% among those. Ten of them were among the 32 in oxides, and two among the five in Ge.", "definitions": "Strain and stress are positive in tension. The conventional cell's a lies along x and its b in the plane of x and y, and tensors are listed as xx, yy, zz, yz, xz and xy. The elastic dipole is minus the formation energy's slope in the strain, with the atoms' chemical potentials fixed. The relaxation volume is that energy's slope in the pressure, where 1 Å³ is 6.24 meV/GPa. It's the crystal's change of volume at a fixed number of sites. An atom's listed neighbours are only its nearest, and may leave out bonds that are over about a tenth longer. A charged defect's values depend on where its electrons go, and have the Fermi level tied to the valence band's top unless they name the conduction band. Where a strain splits either edge, dipoles and slopes take its mean. The barrier is the saddle's energy over the lowest form's, which needn't lie beside it, and leaves out the defect's formation. The migration dipole is the saddle's less the mean over the lowest form's orientations, and a positive migration volume means that pressure raises the barrier. Under biaxial strain the crystal is a film on the named plane with a free face, and under uniaxial stress a bar along the named direction with free sides, both by linear elasticity. Slopes are for the printed orientation under each equivalent plane or direction. The series takes at each sign the one that lowers the energy most, as if the defect could turn, and does so for the form and the saddle separately, so it gives the easiest copy of this hop, which needn't be enough for long-range travel. The barrier's slopes hold only while a strain splits the lowest form's orientations by less than kT.", "notes": ["This charge needn't be the stable one at a given Fermi level."], "host_crystal": {"space_group": "F-43m", "a_b_c_Å": {"r²SCAN": [4.357, 4.357, 4.357], "HSE06": [4.349, 4.349, 4.349], "PBEsol": [4.356, 4.356, 4.356]}, "volume_per_atom_Å3": {"r²SCAN": 10.34, "HSE06": 10.28, "PBEsol": 10.33}, "bulk_modulus_GPa": {"r²SCAN": 226, "HSE06": 232, "PBEsol": 221}, "elastic_constants_in_r²SCAN_GPa": {"C11": 413, "C12": 133, "C44": 260}, "band_gap_eV": {"r²SCAN": 1.72, "HSE06": 2.22, "PBEsol": 1.24}, "gap_under_pressure_meV_per_GPa": {"r²SCAN": -2.8, "HSE06": -2.6, "PBEsol": -4.0}}, "lowest_form": {"charge": 1, "net_spin_μB": 1, "structure_in_r²SCAN": {"point_group_within_0.04_Å": "mm2", "in_words": "One Mo lies between the sites, with 4 Si at 2.15 to 2.18 Å and 6 C at 2.19 to 2.30 Å. The host's other largest moves are Si by 0.32 Å and Si by 0.32 Å. The largest moments, in μB, are 0.49 on Mo and 0.11 on C.", "nearest_atoms_Å": ["Mo 0.00 0.00 0.00", "Si -1.29 -1.22 1.22", "Si -1.29 1.22 -1.22", "Si 1.15 1.31 1.31", "Si 1.14 -1.31 -1.31", "C 2.19 0.00 0.00", "C -0.02 0.04 2.27", "C -0.02 -0.04 -2.27", "C -0.02 -2.27 -0.04", "C -0.02 2.27 0.04", "C -2.30 0.00 0.00"]}, "Bader_charges_and_volumes_in_r²SCAN": "Mo -0.04 e and 12.7 Å³; the perfect host's C -2.89 e and 16.4 Å³; the perfect host's Si +2.89 e and 4.2 Å³", "elastic_dipole_eV": {"r²SCAN": [24.4, 27.1, 27.1, 5.0, 0.0, 0.0], "HSE06": [23.6, 26.4, 26.4, 4.4, 0.0, 0.0], "PBEsol": [22.7, 25.1, 25.1, 4.6, 0.0, 0.0]}, "relaxation_volume_Å3": {"r²SCAN": 18.6, "HSE06": 17.6, "PBEsol": 17.6}, "relaxation_volume_with_the_Fermi_level_at_the_conduction_band_Å3": {"r²SCAN": 18.1, "HSE06": 17.2, "PBEsol": 16.9}}, "saddle": {"charge": 1, "net_spin_μB": 1, "structure_in_r²SCAN": {"point_group_within_0.04_Å": "m", "in_words": "One Mo lies between the sites, with 3 C at 2.03 to 2.18 Å, 1 Si at 2.14 Å and 3 Si at 2.49 to 2.50 Å. One Si lies between the sites, with 1 C at 1.76 Å, 1 C at 1.93 Å and 1 Mo at 2.14 Å. A site of Si, which in the perfect crystal has 4 neighbours at a mean 1.89 Å, is empty, with 4 C at 2.16 to 2.33 Å from its middle. The host's other largest moves are C by 0.44 Å and C by 0.36 Å. The largest moments, in μB, are 0.66 on Mo.", "nearest_atoms_Å": ["Si -0.24 -0.24 1.08", "Mo 0.41 0.41 -0.85", "C -1.49 -1.49 1.14", "C 1.12 1.12 1.08", "C -1.39 1.08 -1.51", "C 1.08 -1.39 -1.51", "Si 2.12 -0.22 -2.55", "Si -0.22 2.12 -2.55", "Si 2.11 2.11 -0.20"]}, "Bader_charges_and_volumes_in_r²SCAN": "Mo +0.50 e and 14.2 Å³; Si +2.21 e and 6.6 Å³", "elastic_dipole_eV": {"r²SCAN": [26.0, 26.0, 27.5, -2.4, -2.4, 2.4], "HSE06": [25.8, 25.8, 26.0, -2.4, -2.4, 3.4], "PBEsol": [24.0, 24.0, 24.8, -2.1, -2.1, 2.9]}, "relaxation_volume_Å3": {"r²SCAN": 18.8, "HSE06": 17.9, "PBEsol": 17.6}, "relaxation_volume_with_the_Fermi_level_at_the_conduction_band_Å3": {"r²SCAN": 18.3, "HSE06": 17.4, "PBEsol": 16.9}}, "hop": {"largest_moves_between_its_ends": "Si by (0.1, 0.1, 1.8) Å and Mo by (-1.1, -1.1, 0.9) Å", "barrier_eV": {"r²SCAN": 1.68, "HSE06": 1.99, "PBEsol": 1.55}, "migration_dipole_eV": {"r²SCAN": [-0.2, -0.2, 1.3, -2.4, -2.4, 2.4], "HSE06": [0.3, 0.3, 0.5, -2.4, -2.4, 3.4], "PBEsol": [-0.3, -0.3, 0.5, -2.1, -2.1, 2.9]}, "migration_volume_Å3": {"r²SCAN": 0.2, "HSE06": 0.3, "PBEsol": 0.0}, "slopes_of_the_barrier": {"meV_per_%_of_biaxial_strain": {"(0 0 1)": {"r²SCAN": 12, "HSE06": -3, "PBEsol": 9}, "(0 1 0), (1 0 0)": {"r²SCAN": -12, "HSE06": -6, "PBEsol": -5}}, "meV_per_%_of_strain_under_uniaxial_stress": {"[1 1 0]": {"r²SCAN": -16, "HSE06": -34, "PBEsol": -22}, "[1 -1 0]": {"r²SCAN": 29, "HSE06": 30, "PBEsol": 32}, "[1 0 -1], [0 1 -1]": {"r²SCAN": -29, "HSE06": -26, "PBEsol": -22}, "[0 1 1], [1 0 1]": {"r²SCAN": 16, "HSE06": 19, "PBEsol": 17}}}, "classical_rates_with_an_assumed_prefactor_of_1e13_per_s": {"at_400_°C": {"log10_of_hops_per_s": {"r²SCAN": 0.4, "HSE06": -1.9, "PBEsol": 1.4}, "factor_at_1_GPa_of_pressure": {"r²SCAN": 0.98, "HSE06": 0.97, "PBEsol": 1.0}, "range_of_the_methods_in_decades": 3.3}, "at_1000_°C": {"log10_of_hops_per_s": {"r²SCAN": 6.3, "HSE06": 5.1, "PBEsol": 6.9}, "factor_at_1_GPa_of_pressure": {"r²SCAN": 0.99, "HSE06": 0.98, "PBEsol": 1.0}, "range_of_the_methods_in_decades": 1.7}}}, "agreement_of_the_methods": "Each of the defect's volumes and slopes has 3 methods. Of the 10 that aren't close to zero, they differ on the sign of 1 (the biaxial slope for the barrier on (0 0 1)), and their range is a median 12% of the largest size.", "series_in_r²SCAN": {"hydrostatic_pressure": {"volume_change_%": [-1.5, 0.0, 1.5], "pressure_GPa": [3.5, 0.0, -3.29], "lowest_form": {"mean_distance_from_Mo_to_its_4_nearest_Si_Å": [2.157, 2.165, 2.174]}, "saddle": {"mean_distance_from_Mo_to_its_3_nearest_C_Å": [2.076, 2.079, 2.083]}, "barrier_eV": [1.686, 1.683, 1.677]}, "biaxial_strain_on_(0 0 1)_unless_another_is_named": {"strain_%": [-2.0, -1.0, 0.0, 1.0, 2.0], "stress_GPa": [-9.86, -4.76, 0.0, 4.44, 8.59], "volume_change_per_unit_strain": 1.35, "lowest_form": {"plane": ["(0 0 1)", "(0 0 1)", null, "(1 0 0)", "(1 0 0)"], "mean_distance_from_Mo_to_its_4_nearest_Si_Å": [2.149, 2.156, 2.165, 2.173, 2.181]}, "saddle": {"plane": ["(0 0 1)", "(0 0 1)", null, "(0 1 0)", "(0 1 0)"], "mean_distance_from_Mo_to_its_3_nearest_C_Å": [2.057, 2.068, 2.079, 2.078, 2.078]}, "barrier_eV": [1.728, 1.704, 1.683, 1.695, 1.699]}, "uniaxial_stress_along_[1 1 0]_unless_another_is_named": {"strain_%": [-1.0, 0.0, 1.0], "stress_GPa": [-5.02, 0.0, 4.75], "volume_change_per_unit_strain": 0.72, "lowest_form": {"direction": ["[0 1 -1]", null, "[0 1 1]"], "mean_distance_from_Mo_to_its_4_nearest_Si_Å": [2.164, 2.165, 2.172]}, "saddle": {"direction": ["[1 -1 0]", null, "[1 0 -1]"], "mean_distance_from_Mo_to_its_3_nearest_C_Å": [2.074, 2.079, 2.075]}, "barrier_eV": [1.685, 1.683, 1.713]}}, "run_times": ["r²SCAN relaxation and search for lower states of the perfect supercell, in the DFT code (256 atoms): 128 s on 8 vCPUs (AMD EPYC).", "r²SCAN relaxation and search for lower states, in the DFT code (257 atoms): 624 s on 8 vCPUs (AMD EPYC).", "r²SCAN relaxations and searches for lower states under strain of the perfect supercell, in the DFT code, 8 runs (256 atoms): 194 to 572 s each on 8 vCPUs (AMD EPYC).", "r²SCAN relaxations and searches for lower states under strain, in the DFT code (257 atoms): 7,585 s on 8 vCPUs (Intel Xeon).", "r²SCAN saddle search and search for lower states, in the DFT code (257 atoms): 1,984 s on 8 vCPUs (AMD EPYC 9755).", "r²SCAN saddle searches and searches for lower states under strain, in the DFT code (257 atoms): 4,952 s on 8 vCPUs (Intel Xeon).", "HSE06 relaxation and search for lower states of the perfect supercell, in the DFT code (256 atoms): 32 s on one H200.", "HSE06 relaxation and search for lower states, in the DFT code (257 atoms): 54 s on one H100.", "HSE06 saddle search and search for lower states, in the DFT code (257 atoms): 45 s on one H100.", "PBEsol relaxation and search for lower states of the perfect supercell, in the DFT code (256 atoms): 73 s on 8 vCPUs (AMD EPYC).", "PBEsol relaxation and search for lower states, in the DFT code (257 atoms): 228 s on 8 vCPUs (AMD EPYC).", "PBEsol saddle search and search for lower states, in the DFT code (257 atoms): 229 s on 8 vCPUs (Intel Xeon)."]}